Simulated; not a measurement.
{"series": "Reduction of Ge(IV) with 1 × L, at a net charge of 0, to Ge(II), with no proton", "what_changes": "the ligand L", "about": "These values are gathered from the members' own records, and the series may have further members that aren't given here. A pair of members is compared in the methods that have both. The methods disagree on it if two put it in opposite orders, each by more than any stated margin, and it's otherwise too close to tell if one is within that margin. Signs are counted likewise. A percentage is null where the mean size is within the margin. Agreement between methods doesn't show that they're right.", "quantities": [{"quantity": "standard potential against the hydrogen electrode, in V, with 12 outer waters", "methods_and_checks": ["Single points in def2-TZVPD and SMD water, with any CCSD(T) in a local approximation (DLPNO) and near its basis limit, on B3LYP-D4's structures and vibrations of the lowest forms that a learned potential proposed, at 25 °C. Any CCSD(T) has ωB97M-V's outer waters. All methods share their arrangements, which scatter by about 6 kJ/mol a solute, so small differences between members may be chance. Against 76 potentials that were measured, or follow from measured constants, ωB97M-V's values with 12 outer waters were 0.20 V off on average (34% of their mean size), with a mean error of +0.12. The other methods' average misses were: PBE0-D3(BJ) 0.19, r²SCAN-D4 0.31, CCSD(T) 0.08 (on 12). Between like-charged cases that differ only in the ion or the ligand, the 104 changes were off by 35% of their measured mean size, and 96% of the 83 of 0.2 V or more had the right sign. Within one oxidation state, the 46 changes were off by 14% of their measured mean size, and 100% of the 35 of 0.2 V or more had the right sign. The check of ωB97M-V, whose marks were 0.3 V, 50% and 85%, was passed."], "members": [{"member": "chloride", "note": "[GeCl(OH)₃] + 2 e⁻ ⇌ [GeOCl(OH)]²⁻ + H₂O.", "ωB97M-V": -0.76, "PBE0-D3(BJ)": -0.68, "r²SCAN-D4": -0.72, "CCSD(T)": -0.74}, {"member": "fluoride", "note": "[GeF(OH)₃(H₂O)] + 2 e⁻ ⇌ [GeOF(OH)]²⁻ + 2 H₂O.", "ωB97M-V": -0.9, "PBE0-D3(BJ)": -0.73, "r²SCAN-D4": -0.86, "CCSD(T)": -0.84}], "agreement": {"margin": 0.05, "all methods": {"on_each_member's_sign": {"agree": 2, "disagree": 0}, "on_each_pair's_order": {"agree": 0, "disagree": 0, "too_close_to_tell": 1}}, "PBE0-D3(BJ) against ωB97M-V": {"on_each_member's_sign": {"agree": 2, "disagree": 0}, "on_each_pair's_order": {"agree": 0, "disagree": 0, "too_close_to_tell": 1}, "mean_difference": 0.125, "mean_absolute_difference_as_percent_of_the_mean_size": 15.1, "mean_absolute_difference_in_changes_between_members_as_percent_of_their_mean_size": 64.3}, "r²SCAN-D4 against ωB97M-V": {"on_each_member's_sign": {"agree": 2, "disagree": 0}, "on_each_pair's_order": {"agree": 1, "disagree": 0}, "mean_difference": 0.04, "mean_absolute_difference_as_percent_of_the_mean_size": 4.8, "mean_absolute_difference_in_changes_between_members_as_percent_of_their_mean_size": 0.0}, "CCSD(T) against ωB97M-V": {"on_each_member's_sign": {"agree": 2, "disagree": 0}, "on_each_pair's_order": {"agree": 1, "disagree": 0}, "mean_difference": 0.04, "mean_absolute_difference_as_percent_of_the_mean_size": 4.8, "mean_absolute_difference_in_changes_between_members_as_percent_of_their_mean_size": 28.6}}}, {"quantity": "standard potential against the hydrogen electrode, in V, with no outer waters", "methods_and_checks": ["Single points in def2-TZVPD and SMD water, with any CCSD(T) in a local approximation (DLPNO) and near its basis limit, on B3LYP-D4's structures and vibrations of the lowest forms that a learned potential proposed, at 25 °C. Each species' form was chosen by ωB97M-V, allowing for outer waters, and so needn't be its lowest without them, or in another method. Against 76 potentials that were measured, or follow from measured constants, ωB97M-V's values with no outer waters were 0.47 V off on average (83% of their mean size), with a mean error of +0.43. The other methods' average misses were: PBE0-D3(BJ) 0.36, r²SCAN-D4 0.27, LC-ωPBE-D3(BJ) 0.44, CCSD(T) 0.29 (on 12). Between like-charged cases that differ only in the ion or the ligand, the 104 changes were off by 29% of their measured mean size, and 99% of the 83 of 0.2 V or more had the right sign. Within one oxidation state, the 46 changes were off by 18% of their measured mean size, and 100% of the 35 of 0.2 V or more had the right sign. The check of ωB97M-V, whose marks were 0.3 V, 50% and 85%, was missed."], "members": [{"member": "chloride", "note": "[GeCl(OH)₃] + 2 e⁻ ⇌ [GeOCl(OH)]²⁻ + H₂O.", "ωB97M-V": -0.93, "PBE0-D3(BJ)": -1.09, "r²SCAN-D4": -1.1, "LC-ωPBE-D3(BJ)": -1.23, "CCSD(T)": -1.0}, {"member": "fluoride", "note": "[GeF(OH)₃(H₂O)] + 2 e⁻ ⇌ [GeOF(OH)]²⁻ + 2 H₂O.", "ωB97M-V": -1.03, "PBE0-D3(BJ)": -1.16, "r²SCAN-D4": -1.21, "LC-ωPBE-D3(BJ)": -1.26, "CCSD(T)": -1.07}], "agreement": {"margin": 0.05, "all methods": {"on_each_member's_sign": {"agree": 2, "disagree": 0}, "on_each_pair's_order": {"agree": 0, "disagree": 0, "too_close_to_tell": 1}}, "PBE0-D3(BJ) against ωB97M-V": {"on_each_member's_sign": {"agree": 2, "disagree": 0}, "on_each_pair's_order": {"agree": 1, "disagree": 0}, "mean_difference": -0.145, "mean_absolute_difference_as_percent_of_the_mean_size": 14.8, "mean_absolute_difference_in_changes_between_members_as_percent_of_their_mean_size": 30.0}, "r²SCAN-D4 against ωB97M-V": {"on_each_member's_sign": {"agree": 2, "disagree": 0}, "on_each_pair's_order": {"agree": 1, "disagree": 0}, "mean_difference": -0.175, "mean_absolute_difference_as_percent_of_the_mean_size": 17.9, "mean_absolute_difference_in_changes_between_members_as_percent_of_their_mean_size": 10.0}, "LC-ωPBE-D3(BJ) against ωB97M-V": {"on_each_member's_sign": {"agree": 2, "disagree": 0}, "on_each_pair's_order": {"agree": 0, "disagree": 0, "too_close_to_tell": 1}, "mean_difference": -0.265, "mean_absolute_difference_as_percent_of_the_mean_size": 27.0, "mean_absolute_difference_in_changes_between_members_as_percent_of_their_mean_size": 70.0}, "CCSD(T) against ωB97M-V": {"on_each_member's_sign": {"agree": 2, "disagree": 0}, "on_each_pair's_order": {"agree": 1, "disagree": 0}, "mean_difference": -0.055, "mean_absolute_difference_as_percent_of_the_mean_size": 5.6, "mean_absolute_difference_in_changes_between_members_as_percent_of_their_mean_size": 30.0}}}]}